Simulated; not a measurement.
{"formula": "FePt", "space_group": "P4/mmm", "property": "a structure, formation energy and energy above competing phases from up to four learned potentials", "method": {"name": "a look by learned potentials, starting from the crystal as relaxed in r²SCAN", "program": "UPET 0.3.1; MACE 0.3.16; ASE 3.30", "run_in": "the learned potential PET-OMATPES", "as_run": ["Learned potentials relaxed the crystal again, with its symmetry kept, so the structure and all values here come from their relaxations and not from DFT's. They give no moments and no gap. This is PET-OMATPES's structure."], "in_general": "Up to four learned potentials, and not DFT, relax the crystal, its elements and its likeliest competing phases: PET-MAD 1.6 and PET-OMATPES, which learned r²SCAN, and PET-OMat and MACE-MPA-0, which learned PBE. The first that suits it gives the values. None has dispersion or tells magnetic orders apart. For nine in ten dense, nonmagnetic crystals, volume was within 1% of r²SCAN's, and energy above competing phases within 25 meV per atom. ASE relaxes each structure, and our own scripts compare their energies. A gas is taken as a solid, with a fixed correction to r²SCAN's gas in the potentials that learned that functional.", "caveats": ["In our tests against r²SCAN, PET-OMATPES's formation energies were typically 0.1 eV too high for each Fe (with a scatter of 0.15)."]}, "notes": ["potential | learned from | space group | volume (Å³ per atom) | formation energy (eV per atom) | height above the lowest mixture (meV per atom)", "In our tests against r²SCAN, PET-OMATPES's formation energies were typically 0.1 eV too high for each Fe (with a scatter of 0.15).", "Fixed settings of the potentials' relaxations of a crystal and its competing phases, unless a run says otherwise: BFGS moves the atoms and the cell together, in steps of up to 0.15 Å, until the forces are under 0.003 eV/Å or ten energies in a row lie within 0.04 meV per atom. It stops after 300 steps, or fewer in a cell of over 20 atoms, and has then settled only if its energy moved by under 2 meV per atom in the last fifth of those steps."], "caution": "Some of these results are doubtful; see the notes after them.", "values": {"volume_in_a_learned_potential_at_its_own_relaxed_structure_in_Å³_per_atom": 13.91, "formation_energy_in_a_learned_potential_at_its_own_relaxed_structures_in_eV_per_atom": -0.347, "energy_above_competing_phases_in_a_learned_potential_at_its_own_relaxed_structures_in_meV_per_atom": -56}, "structure": {"cell": {"a": 2.732, "c": 3.726}, "sites": [["Fe", "1a", 0, 0, 0], ["Pt", "1d", 0.5, 0.5, 0.5]], "relaxed_in": "r²SCAN", "starting_structure": "a measured one from the Crystallography Open Database"}, "notes_on_the_results": {"notes": ["Learned potentials relaxed the crystal again, with its symmetry kept, so the structure and all values here come from their relaxations and not from DFT's. They give no moments and no gap. This is PET-OMATPES's structure.", "Relaxed FePt: space group P4/mmm, 2 atoms in the primitive cell, 13.91 Å³ per atom, 14.97 g/cm³", "{\"group\": \"P4/mmm\", \"cell\": {\"a\": 2.732, \"c\": 3.728}, \"sites\": [[\"Fe\", \"1a\", 0, 0, 0], [\"Pt\", \"1d\", 0.5, 0.5, 0.5]]}", "Neighbours: Fe has 8 Pt at 2.68 Å and 4 Fe at 2.73 Å [cuboctahedron]. Pt has 8 Fe at 2.68 Å and 4 Pt at 2.73 Å [cuboctahedron].", "PET-OMATPES | r²SCAN | P4/mmm | 13.91 | −0.347 | −56", "PET-OMat | PBE | P4/mmm | 13.99 | −0.237 | −42", "MACE-MPA-0 | PBE | P4/mmm | 14.08 | −0.235 | −41", "Each potential's energies are on its own scale. It relaxed the elements too, and the listed phases that were likeliest to compete: 7 compounds of other formulas. In PET-OMATPES the energy above these competing phases is −56 meV per atom, which is the height above the mixture.", "PET-MAD is left out, since it learned from calculations without spin. Given the above, the following numbers count as no result, and can be far off. PET-MAD gave a volume of 12.65 Å³ per atom, a formation energy of −0.126 eV per atom and a height of 41 meV per atom above the lowest mixture.", "In PET-OMATPES, PET-OMat and MACE-MPA-0, the lowest mixture is 56% Fe₃Pt₂ (structure by analogy, space group P4/mmm) and 44% Fe₃Pt₅ (from Alexandria, space group Cmmm), by atoms. In PET-MAD, it is 75% Fe₅Pt₄ (from Alexandria, space group I4/mmm) and 25% FePt₂ (from Alexandria, space group I4/mmm), by atoms.", "Relaxing the crystal took 5 steps in PET-OMATPES (from PET-OMat's result), 6 steps in PET-OMat and 6 steps in MACE-MPA-0."]}, "run_times": {"this_calculation": ["The learned potentials MACE-MPA-0, PET-MAD, PET-OMat and PET-OMATPES, relaxation in each, 12 runs: from 17 s (2 atoms) to 29 s (8 atoms) on 4 vCPUs (AMD EPYC), summing to 4.8 min."]}}